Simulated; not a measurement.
{"series": "Zn adatoms at steps of Cu", "what_changes": "the step", "about": "These values are gathered from the members' own records, and the series may have further members that aren't given here. A pair of members is compared in the methods that have both. The methods disagree on it if two put it in opposite orders, each by more than any stated margin, and it's otherwise too close to tell if one is within that margin. Signs are counted likewise. A percentage is null where the mean size is within the margin. Agreement between methods doesn't show that they're right.", "quantities": [{"quantity": "barrier for hopping along the step's foot, in eV", "methods_and_checks": ["Plane-wave PAW in the DFT code. Sites and paths were searched on a learned potential that was corrected to each member's first method, and were converged in every semilocal one, while any hybrid's values are single points. The steps lie only four to six rows apart, and wider terraces weren't tried. That, the slab's thinness and its k-mesh can each move a small value by a large part of itself. A barrier for hopping is the highest saddle on the lowest route that was found from the adatom's lowest site to a copy of it, less that site's energy. Against 5 measured barriers along steps, r²SCAN+rVV10's median error is 35% (0.27 eV), and against 10 measured Ehrlich–Schwoebel barriers it is 0.15 eV (120% of their mean size), with 0.68 eV the worst. PBEsol's are 39% and 136%, and RPBE's 30% and 98%. Always guessing the median measured value would err by 18% and 0.05 eV (44%), so both miss our marks. It was noticed afterwards that one measured descent probably counts from a trap at the step's brink. Counted so, r²SCAN+rVV10's median error falls to 0.10 eV (85%), which still misses. Real steps have kinks, at which descent can be easier."], "members": [{"member": "a B step (with a triangular microfacet) of Cu(111)", "r²SCAN+rVV10": 0.308, "PBEsol": 0.303, "RPBE": 0.24}, {"member": "a close-packed step of Cu(100)", "r²SCAN+rVV10": 0.309, "PBEsol": 0.303, "RPBE": 0.226}, {"member": "an A step (with a square microfacet) of Cu(111)", "r²SCAN+rVV10": 0.28, "PBEsol": 0.278, "RPBE": 0.209}], "agreement": {"margin": 0.02, "all methods": {"on_each_member's_sign": {"agree": 3, "disagree": 0}, "on_each_pair's_order": {"agree": 1, "disagree": 0, "too_close_to_tell": 2}}, "PBEsol against r²SCAN+rVV10": {"on_each_member's_sign": {"agree": 3, "disagree": 0}, "on_each_pair's_order": {"agree": 2, "disagree": 0, "too_close_to_tell": 1}, "mean_difference": -0.00433, "mean_absolute_difference_as_percent_of_the_mean_size": 1.4, "mean_absolute_difference_in_changes_between_members_as_percent_of_their_mean_size": null}, "RPBE against r²SCAN+rVV10": {"on_each_member's_sign": {"agree": 3, "disagree": 0}, "on_each_pair's_order": {"agree": 1, "disagree": 0, "too_close_to_tell": 2}, "mean_difference": -0.074, "mean_absolute_difference_as_percent_of_the_mean_size": 24.7, "mean_absolute_difference_in_changes_between_members_as_percent_of_their_mean_size": null}}}, {"quantity": "Ehrlich–Schwoebel barrier, by a hop, in eV", "methods_and_checks": ["Plane-wave PAW in the DFT code. Sites and paths were searched on a learned potential that was corrected to each member's first method, and were converged in every semilocal one, while any hybrid's values are single points. The steps lie only four to six rows apart, and wider terraces weren't tried. That, the slab's thinness and its k-mesh can each move a small value by a large part of itself. An Ehrlich–Schwoebel barrier is the descent's saddle less that of the terrace's hop. Against 5 measured barriers along steps, r²SCAN+rVV10's median error is 35% (0.27 eV), and against 10 measured Ehrlich–Schwoebel barriers it is 0.15 eV (120% of their mean size), with 0.68 eV the worst. PBEsol's are 39% and 136%, and RPBE's 30% and 98%. Always guessing the median measured value would err by 18% and 0.05 eV (44%), so both miss our marks. It was noticed afterwards that one measured descent probably counts from a trap at the step's brink. Counted so, r²SCAN+rVV10's median error falls to 0.10 eV (85%), which still misses. Real steps have kinks, at which descent can be easier."], "members": [{"member": "a B step (with a triangular microfacet) of Cu(111)", "r²SCAN+rVV10": 0.225, "PBEsol": 0.215, "RPBE": 0.091}, {"member": "a close-packed step of Cu(100)", "r²SCAN+rVV10": 0.184, "PBEsol": 0.173, "RPBE": 0.079}, {"member": "an A step (with a square microfacet) of Cu(111)", "r²SCAN+rVV10": 0.236, "PBEsol": 0.222, "RPBE": 0.092}], "agreement": {"margin": 0.02, "all methods": {"on_each_member's_sign": {"agree": 3, "disagree": 0}, "on_each_pair's_order": {"agree": 0, "disagree": 0, "too_close_to_tell": 3}}, "PBEsol against r²SCAN+rVV10": {"on_each_member's_sign": {"agree": 3, "disagree": 0}, "on_each_pair's_order": {"agree": 2, "disagree": 0, "too_close_to_tell": 1}, "mean_difference": -0.0117, "mean_absolute_difference_as_percent_of_the_mean_size": 5.4, "mean_absolute_difference_in_changes_between_members_as_percent_of_their_mean_size": 7.7}, "RPBE against r²SCAN+rVV10": {"on_each_member's_sign": {"agree": 3, "disagree": 0}, "on_each_pair's_order": {"agree": 0, "disagree": 0, "too_close_to_tell": 3}, "mean_difference": -0.128, "mean_absolute_difference_as_percent_of_the_mean_size": 59.4, "mean_absolute_difference_in_changes_between_members_as_percent_of_their_mean_size": 75.0}}}, {"quantity": "Ehrlich–Schwoebel barrier, by exchange, in eV", "methods_and_checks": ["Plane-wave PAW in the DFT code. Sites and paths were searched on a learned potential that was corrected to each member's first method, and were converged in every semilocal one, while any hybrid's values are single points. The steps lie only four to six rows apart, and wider terraces weren't tried. That, the slab's thinness and its k-mesh can each move a small value by a large part of itself. An Ehrlich–Schwoebel barrier is the descent's saddle less that of the terrace's hop. Against 5 measured barriers along steps, r²SCAN+rVV10's median error is 35% (0.27 eV), and against 10 measured Ehrlich–Schwoebel barriers it is 0.15 eV (120% of their mean size), with 0.68 eV the worst. PBEsol's are 39% and 136%, and RPBE's 30% and 98%. Always guessing the median measured value would err by 18% and 0.05 eV (44%), so both miss our marks. It was noticed afterwards that one measured descent probably counts from a trap at the step's brink. Counted so, r²SCAN+rVV10's median error falls to 0.10 eV (85%), which still misses. Real steps have kinks, at which descent can be easier."], "members": [{"member": "a B step (with a triangular microfacet) of Cu(111)", "r²SCAN+rVV10": 0.151, "PBEsol": 0.152, "RPBE": 0.164}, {"member": "a close-packed step of Cu(100)", "r²SCAN+rVV10": 0.276, "PBEsol": 0.294, "RPBE": 0.335}, {"member": "an A step (with a square microfacet) of Cu(111)", "r²SCAN+rVV10": 0.324, "PBEsol": 0.334, "RPBE": 0.313}], "agreement": {"margin": 0.02, "all methods": {"on_each_member's_sign": {"agree": 3, "disagree": 0}, "on_each_pair's_order": {"agree": 2, "disagree": 1}}, "PBEsol against r²SCAN+rVV10": {"on_each_member's_sign": {"agree": 3, "disagree": 0}, "on_each_pair's_order": {"agree": 3, "disagree": 0}, "mean_difference": 0.00967, "mean_absolute_difference_as_percent_of_the_mean_size": 3.9, "mean_absolute_difference_in_changes_between_members_as_percent_of_their_mean_size": 9.8}, "RPBE against r²SCAN+rVV10": {"on_each_member's_sign": {"agree": 3, "disagree": 0}, "on_each_pair's_order": {"agree": 2, "disagree": 1}, "mean_difference": 0.0203, "mean_absolute_difference_as_percent_of_the_mean_size": 11.1, "mean_absolute_difference_in_changes_between_members_as_percent_of_their_mean_size": 40.5}}}, {"quantity": "energy at the step's foot, from the terrace, in eV", "methods_and_checks": ["Plane-wave PAW in the DFT code. Sites and paths were searched on a learned potential that was corrected to each member's first method, and were converged in every semilocal one, while any hybrid's values are single points. The steps lie only four to six rows apart, and wider terraces weren't tried. That, the slab's thinness and its k-mesh can each move a small value by a large part of itself. It is negative where the step's foot binds the adatom more strongly than the terrace does. It wasn't checked against measurements."], "members": [{"member": "a B step (with a triangular microfacet) of Cu(111)", "r²SCAN+rVV10": -0.639, "PBEsol": -0.619, "RPBE": -0.419}, {"member": "a close-packed step of Cu(100)", "r²SCAN+rVV10": -0.391, "PBEsol": -0.373, "RPBE": -0.266}, {"member": "an A step (with a square microfacet) of Cu(111)", "r²SCAN+rVV10": -0.562, "PBEsol": -0.554, "RPBE": -0.372}], "agreement": {"margin": 0.02, "all methods": {"on_each_member's_sign": {"agree": 3, "disagree": 0}, "on_each_pair's_order": {"agree": 3, "disagree": 0}}, "PBEsol against r²SCAN+rVV10": {"on_each_member's_sign": {"agree": 3, "disagree": 0}, "on_each_pair's_order": {"agree": 3, "disagree": 0}, "mean_difference": 0.0153, "mean_absolute_difference_as_percent_of_the_mean_size": 2.9, "mean_absolute_difference_in_changes_between_members_as_percent_of_their_mean_size": 4.8}, "RPBE against r²SCAN+rVV10": {"on_each_member's_sign": {"agree": 3, "disagree": 0}, "on_each_pair's_order": {"agree": 3, "disagree": 0}, "mean_difference": 0.178, "mean_absolute_difference_as_percent_of_the_mean_size": 33.6, "mean_absolute_difference_in_changes_between_members_as_percent_of_their_mean_size": 38.3}}}, {"quantity": "adsorption energy at the step's foot, in eV", "methods_and_checks": ["Plane-wave PAW in the DFT code. Sites and paths were searched on a learned potential that was corrected to each member's first method, and were converged in every semilocal one, while any hybrid's values are single points. The steps lie only four to six rows apart, and wider terraces weren't tried. That, the slab's thinness and its k-mesh can each move a small value by a large part of itself. An adsorption energy is from the clean slab and the free atom, and is negative where the atom binds. Against 26 measured adsorption energies of metal atoms, nearly all on metals, r²SCAN+rVV10's median error is 26% (0.53 eV; always guessing the measured median gives 15%), and it binds too strongly in 21. That misses our mark of 10%."], "members": [{"member": "a B step (with a triangular microfacet) of Cu(111)", "r²SCAN+rVV10": -2.156, "PBEsol": -2.045, "RPBE": -1.151}, {"member": "a close-packed step of Cu(100)", "r²SCAN+rVV10": -2.105, "PBEsol": -1.998, "RPBE": -1.112}, {"member": "an A step (with a square microfacet) of Cu(111)", "r²SCAN+rVV10": -2.08, "PBEsol": -1.971, "RPBE": -1.086}], "agreement": {"margin": 0.02, "all methods": {"on_each_member's_sign": {"agree": 3, "disagree": 0}, "on_each_pair's_order": {"agree": 3, "disagree": 0}}, "PBEsol against r²SCAN+rVV10": {"on_each_member's_sign": {"agree": 3, "disagree": 0}, "on_each_pair's_order": {"agree": 3, "disagree": 0}, "mean_difference": 0.109, "mean_absolute_difference_as_percent_of_the_mean_size": 5.2, "mean_absolute_difference_in_changes_between_members_as_percent_of_their_mean_size": 5.3}, "RPBE against r²SCAN+rVV10": {"on_each_member's_sign": {"agree": 3, "disagree": 0}, "on_each_pair's_order": {"agree": 3, "disagree": 0}, "mean_difference": 0.997, "mean_absolute_difference_as_percent_of_the_mean_size": 47.2, "mean_absolute_difference_in_changes_between_members_as_percent_of_their_mean_size": 15.8}}}]}